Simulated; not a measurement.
{"formula": "RbPSe6", "space_group": "Pca2_1", "property": "an insulator's optical gap, which is its quasiparticle gap less the exciton's binding", "method": {"name": "G₀W₀ with the Bethe–Salpeter equation, starting from the crystal as relaxed in r²SCAN+rVV10", "program": "dft", "as_run": ["Optical gap by G₀W₀ and the Bethe–Salpeter equation, in the DFT code, from r²SCAN's states on its structure from r²SCAN+rVV10. Spin–orbit coupling, phonons and the ions' screening are left out."], "by_quantity": ["optical gap: G₀W₀ and the Bethe–Salpeter equation, for the lowest exciton, which may be dark or indirect"], "in_general": "The lowest singlet exciton's binding energy is taken off G₀W₀'s gap from r²SCAN, which copper can make 1 eV too low. Spin–orbit coupling, phonons and the ions' screening are left out. The result missed 45 measured optical gaps above 3 eV by 0.4 eV on average, against HSE06's 0.8. It was 0.3 eV too high in d⁰ and f⁰ oxides under 5 eV, probably partly because our basis is incomplete, and averaged 0.3 too low above 5 eV. The DFT code calculates the quasiparticle levels and solves the equation. Our own scripts extrapolate both in k-points and basis, subtract the binding from the gap, and use the Wannier–Mott formula for an exciton that is too wide.", "caveats": ["No parameter was fitted to measurement, but r²SCAN is G₀W₀'s usual start here because it came nearest to measured gaps in tests, which may have included this crystal."]}, "notes": ["Optical gap by G₀W₀ and the Bethe–Salpeter equation, in the DFT code, from r²SCAN's states on its structure from r²SCAN+rVV10. Spin–orbit coupling, phonons and the ions' screening are left out."], "structure": {"cell": {"a": 11.792, "b": 6.852, "c": 11.414}, "sites": [["Rb", "4a", 0.1317, 0.185, 0], ["P", "4a", 0.1659, 0.7714, 0.3091], ["Se", "4a", 0.0833, 0.6735, 0.1348], ["Se", "4a", 0.1051, 0.2559, 0.6889], ["Se", "4a", 0.1246, 0.0749, 0.3384], ["Se", "4a", 0.1297, 0.9327, 0.6098], ["Se", "4a", 0.1354, 0.5629, 0.4477], ["Se", "4a", 0.1456, 0.7352, 0.7798]], "relaxed_in": "r²SCAN+rVV10", "starting_structure": "a measured one from the Crystallography Open Database"}, "values": {"optical_gap_by_G₀W₀_and_the_Bethe–Salpeter_equation_in_eV": 2.62, "energy_of_the_lowest_direct_exciton_by_G₀W₀_and_the_Bethe–Salpeter_equation_in_eV": 2.64, "excess_of_the_least_direct_gap_over_the_band_gap_by_G₀W₀_before_the_exciton_in_eV": 0.02, "binding_energy_of_the_exciton_that_the_optical_gap_counts_in_eV": 0.33, "band_gap_by_G₀W₀_before_the_exciton_in_eV": 2.95, "is_found_to_have_a_dark_or_weak_lowest_exciton_with_no_bright_line_within_0.4_eV_(counted_as_no_if_its_brightness_isn't_calculated)": false}, "notes_on_the_results": {"notes": ["Band gap by G₀W₀: 2.95 eV, indirect, from Γ to the zone-boundary point k = (0.5, 0, 0). At their nearest, the two edges' k-points lie 0.27 Å⁻¹ apart. The least direct gap is 2.97 eV, at the zone-boundary point k = (0.5, 0, 0). Other k-points, in another valley or along a flat band, lie so near an edge in energy that whether the gap is direct is too close to tell. Taken at face value, the valence band is about as high at a point near k = (0.5, 0.07, 0.27) as at Γ, and the conduction band is 0.03 eV higher at a point near k = (0.15, 0.17, 0.11) than at the zone-boundary point k = (0.5, 0, 0). In r²SCAN+rVV10 the valence-band top is at a point near k = (0.5, 0.09, 0.27), where G₀W₀'s band is too near its own top to tell which is higher. Here k is in the reciprocal axes of the conventional cell.", "On r²SCAN's bands, all moved by one shift, the equation binds the lowest singlet exciton by 0.37 eV below the least direct gap, with an electronic permittivity of 5.99 in the random-phase approximation, after numerical corrections to the 0.32 and 0.36 eV that meshes of 8 and 16 k-points give. On G₀W₀'s own levels, by a run on a coarse mesh, that becomes 0.33 eV.", "The lowest singlet is dark, with an oscillator strength under 0.0001 per nm³. It sets the optical gap all the same, since it can still absorb a little, by itself or with a phonon. The first bright line lies about 21 meV above it.", "Optical gap: 2.62 eV, with a numerical error of about 0.07 eV. The binding energy is taken off the band gap, which lies a little under the least direct one."], "on_the_method": {"uncertainty_of_the_calculation": {"optical gap": "0.07 eV"}}}, "run_times": {"this_calculation": ["G₀W₀@r²SCAN quasiparticle energies with their ground state, 3 runs (32 atoms): from 66 s (2 k-points, 2,473 bands, 105 eV screening cutoff) to 2.8 min (4 k-points, 2,314 bands, 100 eV screening cutoff) on 16 vCPUs, summing to 5.3 min.", "G₀W₀@r²SCAN quasiparticle energies with their ground state, 3 runs (32 atoms): from 2.0 min (2 k-points, 4,658 bands, 165 eV screening cutoff) to 12 min (2 k-points, 8,999 bands, 260 eV screening cutoff) on 60 vCPUs (AMD EPYC), summing to 17 min.", "r²SCAN+rVV10 single point with band energies (32 atoms, 12 k-points, bands at 2 k-points): 51 s on 16 vCPUs (Intel Xeon).", "r²SCAN single point (32 atoms, 12 k-points): 24 s on 4 vCPUs (AMD EPYC).", "r²SCAN single point (32 atoms, 54 k-points): 36 s on 16 vCPUs (Intel Xeon).", "r²SCAN single point with band energies, 9 runs (32 atoms): from 19 s (12 k-points, bands at 13 k-points) to 1.7 min (12 k-points, bands at 46 k-points) on 16 vCPUs, summing to 6.0 min.", "r²SCAN DFPT permittivity and Born charges with their ground state (32 atoms, 24 k-points, 288-point k-mesh for the field's response in a reduced basis): 26 min on 16 vCPUs (Intel Xeon).", "BSE@r²SCAN singlet and triplet excitons with their ground state and RPA screening, 3 runs (32 atoms, 32 valence and 12 conduction bands, 741 empty bands in the screening, 50 eV screening cutoff): from 5.7 min (8 k-points) to 10 min (16 k-points) on 16 vCPUs (AMD EPYC), summing to 23 min.", "BSE@r²SCAN singlet and triplet excitons with their ground state and RPA screening (32 atoms, 8 k-points, 60 valence and 47 conduction bands, 2,417 empty bands in the screening, 110 eV screening cutoff): 18 min on 32 vCPUs (AMD EPYC).", "BSE@G₀W₀@r²SCAN singlet exciton with its quasiparticle energies and ground state (32 atoms, 8 k-points, 32 valence and 12 conduction bands, 2,094 empty bands in the screening, 100 eV screening cutoff): 71 min on 16 vCPUs (AMD EPYC).", "Together these used 62 vCPU-hours."]}}